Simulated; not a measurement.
{"title": "A matched pair for the selective deposition of W: WOCl₄, with SiMe₃(NMe₂) as the inhibitor, on W(110) and on Si₃N₄", "precursor": "WOCl₄ [tetrachlorooxotungsten]", "inhibitor": "SiMe₃(NMe₂) [(dimethylamino)trimethylsilane]", "co-reactant": "H₂ [hydrogen]", "series": ["Selective deposition: each precursor, after SiMe₃(NMe₂) [(dimethylamino)trimethylsilane], on two surfaces. The first is bare W(110), and the second is amorphous Si₃N₄ with 4.3 NH₂ and 4.3 NH per nm²"], "method": "Plane-wave PAW DFT, on periodic slabs. Learned potentials quenched any glass and proposed the poses and paths, and r²SCAN+rVV10 refined the lowest, so it gives the structures, bond lengths and charges. The other functionals' energies are single points on those structures, with hybrids only where the slab has a gap. A lower pose or path may exist, and only a few sorts of first reaction were searched. On a layer those were up to three sorts at what is left of the surface, and one attack on the inhibitor.", "known_errors": "Such calculations failed our test of whether they predict a measured selectivity. A kinetic rule, which we fixed beforehand, turned their energies into a call of growth on one surface, on the other, or with no selectivity. It was right for 22 of 50 published cases (44%), where always saying “no selectivity” is right for 25. Of the 25 selective cases it got 6 and had 3 backwards, and it called 9 of the other 25 selective. Where all the functionals agreed it was right for 19 of 38. On 24 further cases it got 11, as does that same guess. This tests the slabs, the energies and that rule together, and says nothing of any one energy's accuracy. The simpler comparisons of rates that are given here weren't tested themselves, and neither they nor the methods' agreement should be read as a forecast of whether or where a film grows. Each surface is one small, ideal patch, which is taken to stay as it is. A rate is that of the most reactive site that was found, however scarce, so a face with few such sites can seem as reactive as one with many. Steps, grain boundaries, dirt, later reactions, the precursor's decomposition in the gas and the growth of nuclei are left out, so a ratio of first steps' rates isn't a film's selectivity. This method's transition states missed our check against measurements: r²SCAN+rVV10 put 18 of 19, mostly of small molecules on silicon and metals, lower against the gas than experiments do, and was off by 0.38 eV on average (76% of their mean size, or 3.7 decades in a rate at 250 °C), and rev-vdW-DF2 by 0.30 eV (59%). A second check judged r²SCAN+rVV10's mean errors by pass marks that we fixed beforehand. Its measurements are mostly of small molecules, and its desorptions mostly of weakly bound ones, near 200 K. The 55 free-energy barriers to desorption from metals were 22% off, mostly too high, which passes, but is no better than guessing one value for all (rev-vdW-DF2 was 30% off, mostly too low, and misses). Without Au and Ag r²SCAN+rVV10's error is 32%, which would miss. The 31 on bare oxides and graphite were 18% off, which passes (rev-vdW-DF2 was 29% off, and misses). The 20 prefactors of desorption were 1.5 decades off, mostly too high, which only just passes, but is no better than guessing one value for all. The 16 free-energy barriers to a first reaction on metals were 26% off, mostly too low, which misses (rev-vdW-DF2 was 26% off, mostly too low, and misses). The 14 free-energy barriers to a layer's decomposition on metals were 51% off, mostly too high, which misses, and is no better than guessing one value for all (rev-vdW-DF2 was 50% off, and misses). The worst was four times too high, in a perfect layer that left its fragments no free site, and 3 more layers gave no value. The 10 chances that a precursor reacts at a collision were 4.2 decades off, too high in 8, which misses, and is no better than guessing one value for all (rev-vdW-DF2 was 4.0 decades off, too high in 8, and misses). About half of those references are our estimates from the dose that saturates a face, whereas the calculation is for its best site. The 12 chances that H₂ or CH₄ reacts at a collision with a metal were 1.6 decades off, too high in 12, which passes (rev-vdW-DF2 was 1.0 decades off, too high in 10, and passes). The 43 full layers' densities were 27% off, which misses. On metals the outcome was right for 42 of 43 molecules that react on heating, and 18 of 27 that leave whole, which misses. Another 5 of its slowest cases hadn't ended. No rate was checked for a precursor of Mo, Ru or Hf, on a native oxide, or for any precursor on a layer. The Si₃N₄ slab isn't in its lowest form. The values here count from the slab as it was prepared, unless they say otherwise.", "definitions": "Energies are electronic ones, in eV, with no zero-point term. A binding energy, a top and a reaction energy count from the surface and the molecule apart, and are negative where they lie lower. A reaction's top is its highest saddle, or what stands in for one, and its products may lie higher still. Its barrier is that top above the whole molecule's bound state, as it's given. No barrier was searched between that state and the gas or a path's start, so the desorption barrier is taken as the binding's size. A reaction's values are those of the site where its path was followed, and its product may lie lower at another. A table of the fastest reaction's rates takes each method's own fastest at each temperature. Where an earlier saddle is given, though, it does lie between the gas and the bound state, and the top is the highest after it. But on a layer each reaction's way in from the gas was followed too, and gives the top where it's the harder step. A layer's loss counts from the intact layer, with any co-reactant apart. It's that of one of the better-held molecules, so a weaker one may go sooner, and the last ones later. A method that has no value for it is given r²SCAN+rVV10's in the fates. Those and the uptakes are a freshly dosed layer's, before any co-reactant. A star marks what is bound to the surface, and ·H a molecule or ligand that has taken up a hydrogen.", "rates": {"about": "Rates are by transition-state theory, from each named method's energies on r²SCAN+rVV10's structures, with a value for each temperature. The spread is the range of the methods' logarithms. rev-vdW-DF2 and optB88-vdW are close kin, so their agreement shows little. Gases are ideal, with their translation, rigid rotation, symmetry number and spin. Calculated vibrations are r²SCAN+rVV10's harmonic ones, of the whole molecule and of the surface's light atoms that it engages. A small imaginary one counts as real, and any under 50 cm⁻¹ is raised to that. Vibrations from the clean face are r²SCAN+rVV10's harmonic ones for the same sort of state without the inhibitor, so they leave out any entropy that crowding takes. Estimated vibrations come from a rule of ours, which turns a gas's rigid motions into soft vibrations and is fitted to calculated ones, so their prefactors are only typical ones. On 919 calculated states, most of them outside that fit, it misses the free energy's thermal part by 12% on average (about 13-fold in a rate at 280 °C), and by far more with bulky ligands, so it's shifted to match a like calculated state where there is one. Every site is taken to cover 0.2 nm², to match the calculated one, to ignore its neighbours and to trap each molecule that strikes it while it's empty. Desorption follows from that by detailed balance. Where an earlier saddle lies between the gas and the bound molecule, desorption has to cross that too. “At once” marks a constant over kT/h, about 10¹³ s⁻¹, where this theory fails and no spread is given. A reaction's rate is how fast an unreacted site is converted for good, if that were its only reaction. A product can fall back until its by-product leaves, or until a further step uses it up, which is assumed to take a second. Only the time that a site spends unreacted is counted, so a rate can exceed that step's. A reaction with no barrier, whose product lies below the bound molecule, is taken straight from the gas, with no wait as that molecule, so its rate is an upper limit. A layer's group that leaves as a molecule counts as lost only once it's in the gas. An H atom that splits off an arriving molecule on a metal is assumed not to return. The rate includes the wait for a molecule, so it can't exceed the collisions, and methods that all reach that limit may still differ on the barrier. Tunnelling, other conformers and a weakly bound molecule's free gliding are left out, so the spread isn't the whole error. These are single steps on an ideal face, and not rates of growth.", "celsius": [250, 400, 550], "pressures_Pa": {"precursor": 10, "inhibitor": 100, "co-reactant": 100}}, "surfaces": {"W(110)": {"is": "bare W(110)", "work_function_eV": {"r²SCAN+rVV10": 4.99}}, "Si₃N₄": {"is": "amorphous Si₃N₄ with 4.3 NH₂ and 4.3 NH per nm²", "note": "This is one patch of 1.2 nm² of one glass, whose sites differ from each other and from other patches'. Its top has tetrahedra that share an edge, which may be unusually reactive.", "slab's_band_edges_from_the_vacuum_eV": {"r²SCAN+rVV10": {"highest_filled": -4.53, "lowest_empty": -0.76}, "HSE06-D3(BJ)": {"highest_filled": -5.15, "lowest_empty": -0.75}}}}, "precursor_on_the_clean_surfaces": {"W(110)": {"cell": "1.13 nm², 64 atoms before the gas, 3×3 k-points and 540 eV", "doubts": ["Some of these results are doubtful; see the notes after them."], "whole_molecule": {"held_by": "4 bonds between its W and the face's W, 3 bonds between its O and the face's W and 3 bonds between its Cl and the face's W", "shortest_distances_Å": {"its W to the face's W": 2.63, "its O to the face's W": 2.06, "its Cl to the face's W": 2.44}, "its_most_stretched_bond": "W–O, by 25%", "bader_charge_of_the_bound_molecule_e": -1.97, "binding_energy_eV": {"r²SCAN+rVV10": -5.27, "rev-vdW-DF2": -4.69, "optB88-vdW": -4.59, "spread": "0.68 eV (13%)"}, "vibrations": "calculated", "desorption": {"log10_prefactor_per_second_at_400_C": 17.9, "log10_rate_constant_per_second": {"r²SCAN+rVV10": [-31.8, -20.7, -13.7], "rev-vdW-DF2": [-26.1, -16.3, -10.1], "optB88-vdW": [-25.1, -15.5, -9.5], "spread": [6.7, 5.2, 4.2]}}}, "fastest_reaction_by_r²SCAN+rVV10_at_400_C": {"equation": "WOCl₄ → WOCl* + Cl* + Cl* + Cl*, in which further bonds part too", "doubts": ["Some of these results are doubtful; see the notes after them."], "sort": "scission of its W–Cl bond", "bader_charge_of_the_gas's_atoms_at_its_end_e": -2.78, "vibrations": "calculated", "notes_on_the_results": {"doubts": ["No barrier was found on the path to its product, so its rate is an upper limit.", "Bonds other than its own changed too, and the energies include that.", "Its reaction energy is that of a lower form of the product, to which no way was calculated."]}}, "other_reactions": [{"equation": "WOCl₄ → WCl₄* + O*", "notes_on_the_results": {"doubts": ["No path was found."]}}], "notes_on_the_results": {"doubts": ["The bound molecule has a bond far longer than in the gas (W–O, by 25%), so it's only loosely called whole."]}}, "Si₃N₄": {"cell": "1.16 nm², 105 atoms before the gas, 1×1 k-points and 540 eV", "doubts": ["Some of these results are doubtful; see the notes after them."], "whole_molecule": {"held_by": "1 bond between its W and the face's N and 6 hydrogen bonds between its Cl and the face's H", "shortest_distances_Å": {"its W to the face's N": 1.96, "its Cl to the face's H": 2.08}, "its_most_stretched_bond": "W–Cl, by 17%", "bader_charge_of_the_bound_molecule_e": -0.49, "binding_energy_eV": {"r²SCAN+rVV10": -1.95, "rev-vdW-DF2": -1.79, "optB88-vdW": -1.97, "HSE06-D3(BJ)": -2.28, "ωB97M-V": -2.03, "spread": "0.49 eV (25%)"}, "vibrations": "calculated", "desorption": {"log10_prefactor_per_second_at_400_C": 13.7, "log10_rate_constant_per_second": {"r²SCAN+rVV10": [-1.2, 2.1, 4.2], "rev-vdW-DF2": [0.0, 3.0, 5.0], "optB88-vdW": [0.0, 3.2, 5.2], "HSE06-D3(BJ)": [-4.2, -0.2, 2.3], "spread": [4.2, 3.4, 2.9]}}}, "fastest_reaction_by_r²SCAN+rVV10_at_400_C": {"equation": "N–H* + WOCl₄ → N–WOCl₃* + HCl", "doubts": ["Some of these results are doubtful; see the notes after them."], "sort": "exchange of its Cl with the face's N–H", "lengths_at_its_top_Å": {"N–H, parting": 3.65, "W–Cl, parting": 5.04, "W–N, forming": 1.88}, "reaction_energy_with_the_by_product_in_the_gas_eV": {"r²SCAN+rVV10": -0.37, "rev-vdW-DF2": -0.31, "optB88-vdW": -0.47, "HSE06-D3(BJ)": -0.71, "spread": "0.40 eV (108%)"}, "the_same_with_the_product_settled_to_a_lower_form_which_the_rates_do_not_use_eV": {"r²SCAN+rVV10": -0.52, "rev-vdW-DF2": -0.47, "optB88-vdW": -0.61, "HSE06-D3(BJ)": -0.88, "spread": "0.41 eV (79%)"}, "desorption_barrier_of_the_by_product_eV": {"r²SCAN+rVV10": 0.31, "rev-vdW-DF2": 0.28, "optB88-vdW": 0.32, "HSE06-D3(BJ)": 0.32, "spread": "0.04 eV (13%)"}, "vibrations": "calculated", "log10_prefactor_per_second_at_400_C": 15.8, "notes_on_the_results": {"doubts": ["Its saddle is very loose, or another motion's."]}}, "other_reactions": [{"equation": "N–H* + WOCl₄ → N–WCl₄(OH)*", "doubts": ["Some of these results are doubtful; see the notes after them."], "r²SCAN+rVV10": {"earlier_saddle_on_the_way_to_the_bound_molecule_eV": -0.44, "reaction_energy_eV": -1.55}, "notes_on_the_results": {"doubts": ["At 400 °C its product mostly falls back.", "Its path starts from a form in which a proton has moved. The one way there that DFT traced has a saddle above the rest of its path, at about -0.41 eV in r²SCAN+rVV10. The bound molecule lies behind that too, so it counts in the rate from the gas, but not in the barrier from there. Another way might be lower.", "Its reaction energy is that of a lower form of the product, to which no way was calculated."]}}], "notes_on_the_results": {"doubts": ["One of the face's protons moved to, or well towards, another atom under the bound molecule. The binding includes that, and no barrier to it was searched for."]}}}, "inhibitor_on_the_clean_surfaces": {"W(110)": {"cell": "1.13 nm², 64 atoms before the gas, 3×3 k-points and 510 eV", "whole_molecule": {"held_by": "1 bond between its N and the face's W", "shortest_distances_Å": {"its N to the face's W": 2.41}, "its_most_stretched_bond": "Si–N, by 6%", "bader_charge_of_the_bound_molecule_e": -0.08, "binding_energy_eV": {"r²SCAN+rVV10": -1.38, "rev-vdW-DF2": -1.11, "optB88-vdW": -1.14, "spread": "0.27 eV (20%)"}, "vibrations": "calculated", "desorption": {"log10_prefactor_per_second_at_400_C": 18.8, "log10_rate_constant_per_second": {"r²SCAN+rVV10": [6.2, 9.0, 10.8], "rev-vdW-DF2": [8.8, 11.1, 12.5], "optB88-vdW": [8.6, 10.9, 12.3], "spread": [2.6, 2.1, 1.7]}}}, "fastest_reaction_by_r²SCAN+rVV10_at_400_C": {"equation": "SiMe₃(NMe₂) → C₅H₁₄NSi* + H*, by C–H scission", "doubts": ["Some of these results are doubtful; see the notes after them."], "sort": "scission of one of its C–H bonds", "lengths_at_its_top_Å": {"C–H, parting": 1.39}, "bader_charge_of_the_gas's_atoms_at_its_end_e": -1.13, "vibrations": "calculated", "log10_prefactor_per_second_at_400_C": 12.1, "notes_on_the_results": {"doubts": ["By r²SCAN+rVV10 at 400 °C its H could return within a second, so its rate holds only if that H is carried off.", "Its reaction energy is that of a lower form of the product, to which no way was calculated."]}}, "other_reactions": [{"equation": "SiMe₃(NMe₂) → SiMe₃* + NMe₂*", "doubts": ["Some of these results are doubtful; see the notes after them."], "notes_on_the_results": {"doubts": ["No path was found.", "On its path the molecule comes near its periodic image, so the values include that contact."]}}]}, "Si₃N₄": {"cell": "1.16 nm², 105 atoms before the gas, 1×1 k-points and 510 eV", "whole_molecule": {"held_by": "1 hydrogen bond between its N and the face's H", "shortest_distances_Å": {"its N to the face's H": 2.12}, "bader_charge_of_the_bound_molecule_e": 0.01, "binding_energy_eV": {"r²SCAN+rVV10": -0.71, "rev-vdW-DF2": -0.63, "optB88-vdW": -0.85, "HSE06-D3(BJ)": -0.76, "ωB97M-V": -0.79, "spread": "0.22 eV (31%)"}, "vibrations": "calculated", "desorption": {"log10_rate_constant_per_second": {"r²SCAN+rVV10": [12.0, "at once", "at once"], "rev-vdW-DF2": [12.8, "at once", "at once"], "optB88-vdW": [10.7, 12.2, 13.1], "HSE06-D3(BJ)": [11.5, 12.9, "at once"], "ωB97M-V": [11.3, 12.7, "at once"], "spread": [2.1, null, null]}}}, "fastest_reaction_by_r²SCAN+rVV10_at_400_C": {"equation": "N–H* + SiMe₃(NMe₂) → N–SiMe₃* + HNMe₂", "sort": "exchange of its NMe₂ with the face's N–H", "lengths_at_its_top_Å": {"N–H, parting": 1.58, "H–N, forming": 1.1, "Si–N, forming": 2.41}, "reaction_energy_with_the_by_product_in_the_gas_eV": {"r²SCAN+rVV10": -0.42, "rev-vdW-DF2": -0.34, "optB88-vdW": -0.43, "HSE06-D3(BJ)": -0.54, "ωB97M-V": -0.44, "spread": "0.20 eV (48%)"}, "desorption_barrier_of_the_by_product_eV": {"r²SCAN+rVV10": 0.5, "rev-vdW-DF2": 0.45, "optB88-vdW": 0.59, "HSE06-D3(BJ)": 0.53, "ωB97M-V": 0.55, "spread": "0.14 eV (28%)"}, "vibrations": "calculated", "log10_prefactor_per_second_at_400_C": 11.4}}}, "inhibitor_layers": {"W(110)": {"form": "a layer of SiC₅H₁₄N from SiMe₃(NMe₂), held by C–W and N–W bonds (SiMe₃(NMe₂) → SiC₅H₁₄N* + ½ H₂)", "molecules_in_the_cell": 3, "molecules_per_nm2": 2.0, "height_Å": 5.4, "bonds_to_the_face": {"Si–W": {"for_each_molecule": 0.3, "mean_Å": 3.18}, "C–W": {"for_each_molecule": 2.3, "mean_Å": 2.36}, "N–W": {"for_each_molecule": 1.0, "mean_Å": 2.4}}, "share_of_the_face_hidden_from_above": 0.84, "widest_opening_from_above_Å": 1.4, "widest_opening_with_one_missing_Å": 7.0, "energy_of_adding_the_first_eV": {"r²SCAN+rVV10": -1.63, "rev-vdW-DF2": -1.39, "optB88-vdW": -1.34, "spread": "0.29 eV (18%)"}, "loss_by_heat": {"equation": "C₅H₁₄NSi* → CH₂* + C₄H₁₂NSi*", "doubts": ["Only the scission of one of each molecule's Si–C bonds was searched. Its other bonds may part far sooner.", "Some of these results are doubtful; see the notes after them."], "vibrations": "calculated and estimated", "log10_rate_of_crossing_its_top_per_molecule_per_second": {"r²SCAN+rVV10": [11.0, 11.4, 11.6], "rev-vdW-DF2": [10.9, 11.2, 11.5], "optB88-vdW": [10.2, 10.7, 11.1], "spread": [0.8, 0.7, 0.5]}, "notes_on_the_results": {"doubts": ["By r²SCAN+rVV10 at 400 °C its product mostly falls back, so its rate of crossing is an upper limit on its decomposing by this path.", "In C₅H₁₄NSi* → CH₂* + C₄H₁₂NSi* nothing was followed to the gas. Its products lie where the path ended, which may be far above their lowest places. So the molecule may decompose nearly as fast as it crosses that top."]}}, "loss_by_H₂": {"equation": "C₅H₁₄NSi* + H₂ → SiMe₃(NMe₂) + H*", "doubts": ["Some of these results are doubtful; see the notes after them."], "reaction_energy_with_the_by_product_in_the_gas_eV": {"r²SCAN+rVV10": 0.5, "rev-vdW-DF2": 0.46, "optB88-vdW": 0.57, "spread": "0.11 eV (22%)"}, "vibrations": "calculated", "log10_rate_per_molecule_per_second": {"r²SCAN+rVV10": [-1.5, 1.7, 2.7], "rev-vdW-DF2": [-0.5, 2.0, 2.6], "optB88-vdW": [-0.6, 2.2, 2.9], "spread": [1.0, 0.5, 0.3]}, "notes_on_the_results": {"doubts": ["Its path passes through a minimum at -1.58 eV in r²SCAN+rVV10, and its rate includes the wait there, with another state's vibrations standing in for that minimum's.", "Its saddle is very loose, or another motion's.", "The layer is crowded, in that its weakest molecule gains 0.3 eV less than a lone one in r²SCAN+rVV10. Any one molecule's loss can relieve that, so a fast loss may only thin the layer."]}}}, "Si₃N₄": {"no_layer": "No layer was built, since by r²SCAN+rVV10 the whole molecule leaves within a second even at 100 °C, and no reaction that was found would leave a lasting product within an hour at 1 kPa and up to 400 °C."}}, "precursor_on_a_layer_with_one_molecule_missing": {"W(110)": {"note": "These take the layer as given, though r²SCAN+rVV10 doesn't show it to stay at 250 or 400 or 550 °C.", "cell": "1.48 nm², with 126 atoms in the slab and its layer, 2×2 k-points and a cutoff of 540 eV", "not_searched": ["No further reaction was searched, since in the learned potential the precursor reacts freely with the face itself."], "whole_molecule": {"held_by": "bonding of its W to the face's W, bonding of its O to the face's W and bonding of its Cl to the face's W", "shortest_distances_Å": {"its O to the face's W": 2.01, "its W to the face's W": 2.58}, "height_of_its_W_above_the_undisturbed_layer's_highest_heavy_atom_Å": -2.6, "bader_charge_of_the_bound_molecule_e": -2.3, "binding_energy_eV": {"r²SCAN+rVV10": -4.8, "rev-vdW-DF2": -4.17, "optB88-vdW": -4.18, "spread": "0.63 eV (13%)"}, "vibrations": "estimated", "desorption": {"log10_prefactor_per_second_at_400_C": 17.7, "log10_rate_constant_per_second": {"r²SCAN+rVV10": [-27.3, -17.2, -10.9], "rev-vdW-DF2": [-21.3, -12.5, -7.1], "optB88-vdW": [-21.4, -12.6, -7.1], "spread": [6.0, 4.7, 3.8]}}}, "fastest_reaction_by_r²SCAN+rVV10_at_400_C": {"equation": "WOCl₄ → WOCl₃* + Cl*", "doubts": ["Some of these results are doubtful; see the notes after them."], "sort": "scission of its W–Cl bond", "vibrations": "from the clean face and estimated", "notes_on_the_results": {"doubts": ["No barrier was found on the path to its product, so its rate is an upper limit.", "That nothing hinders its way from the gas is the learned potential's finding alone."]}}, "other_reactions": [{"equation": "WOCl₄ → its products* (W–Cl parted)", "doubts": ["Some of these results are doubtful; see the notes after them."], "notes_on_the_results": {"doubts": ["No barrier was found.", "That nothing hinders its way from the gas is the learned potential's finding alone."]}}]}}, "comparison": {"about": "These are calculated steps on ideal slabs, and no forecast of whether or where a film grows, even where the methods agree. A rule that we built on such steps called 22 of 50 published cases of selective deposition rightly (44%), where always saying “no selectivity” gets 25. What follows comes from the same states as the rates above. The precursor's uptake is how often an empty site gains it for at least a second. Where the bound molecule stays that long, every collision is assumed to count, less any that a calculated saddle before that state turns back. Otherwise it's the collisions times the chance of its likeliest reaction that leaves its central atom there. It has a range where a product can fall back or carry that atom off, or where the whole molecule, if it ignored its neighbours, would fill most sites but leaves within a second, as the further step that uses that state up takes a second or no time. Where r²SCAN+rVV10 has a by-product leave within that second, its calculated exit is the further step, and gives no range. By our own criterion the inhibitor stays where a lone molecule takes the layer's form within 100 s at 100 Pa, and then can't return to the gas within a second. A form that loses an H to a metal, or an acidic one to a bare metallic nitride's N or a metal's adsorbed O (whose hop to the metal is assumed), stays instead unless it's over 0.2 eV uphill in free energy, with that H adsorbed or gone as H₂ at 0.1 Pa, and always where we lack the H's energy. The layer is then taken to be complete, unless heat removes one of its molecules, or takes one over the top of a scission on a metal (other than a β hydrogen's), within a second, which may only thin it, and the precursor then has no rate. Nor has it where a form that wouldn't last crosses such a top, or loses one of two fragments other than H, sooner than it returns to the gas. Otherwise, where no form stays the surface is taken to be clean, though a few molecules may still break there, and where only another form does, whose layer wasn't calculated, the precursor has no rate. A layer is full by our own cut-off on what a further molecule gains, and a missing molecule's site is as it was before the inhibitor came. Further bonds, cross-links and reactions of a molecule's leftover ligands are left out, and only a few sorts of loss were searched. A form that has given off a by-product is assumed not to return, though on a hydroxylated oxide it might, by taking a neighbouring OH's proton.", "the_inhibitor's_fate": {"W(110)": {"note": "These leave out a possible way of decomposing, which wasn't searched.", "r²SCAN+rVV10": ["thins or decomposes", "thins or decomposes", "thins or decomposes"], "rev-vdW-DF2": ["thins or decomposes", "thins or decomposes", "thins or decomposes"], "optB88-vdW": ["thins or decomposes", "thins or decomposes", "thins or decomposes"]}, "Si₃N₄": {"r²SCAN+rVV10": ["reacts too slowly to stay", "reacts too slowly to stay", "reacts too slowly to stay"], "rev-vdW-DF2": ["reacts too slowly to stay", "reacts too slowly to stay", "reacts too slowly to stay"], "optB88-vdW": ["reacts too slowly to stay", "reacts too slowly to stay", "reacts too slowly to stay"], "HSE06-D3(BJ)": ["reacts too slowly to stay", "reacts too slowly to stay", "reacts too slowly to stay"], "ωB97M-V": ["reacts too slowly to stay", "reacts too slowly to stay", "reacts too slowly to stay"]}}, "log10_of_the_precursor's_uptake_on_W(110)_over_that_on_Si₃N₄": {"without the inhibitor": {"r²SCAN+rVV10": [0.0, 0.0, 0.1], "rev-vdW-DF2": [0.0, 0.1, 0.3], "optB88-vdW": [0.0, 0.0, 0.0], "spread": [0.0, 0.1, 0.3]}}, "at_400_C": {"the inhibitor": "By r²SCAN+rVV10, on W(110) the inhibitor thins or decomposes, and on Si₃N₄ it reacts too slowly to stay. On W(110) the layer's form lasts only if the H that it loses is carried off. On W(110) heat breaks up a better-held molecule of the layer in very roughly 10^-11 s (C₅H₁₄NSi* → CH₂* + C₄H₁₂NSi*, -0.3 eV), though its fragments may rejoin. What that leaves can differ from the calculated gap. On W(110) H₂ removes a better-held molecule of the layer in very roughly 10^-2 s (C₅H₁₄NSi* + H₂ → SiMe₃(NMe₂) + H*, +0.5 eV), which may only thin it, as it's crowded. What that leaves can differ from the calculated gap.", "without the inhibitor": "By r²SCAN+rVV10, on W(110) the precursor binds by 5.3 eV and stays, and is assumed to be taken up at every collision, which is an upper limit, as any barrier on its way in is left out. On W(110) its bound state already has a bond far longer than in the gas, and so is partly reacted. On Si₃N₄ the precursor is taken up by reacting (N–H* + WOCl₄ → N–WOCl₃* + HCl), at about 10^4 s⁻¹. Its calculated uptake is within tenfold on the two by all 3 methods. It's over 1 s⁻¹ on both by all 3 methods."}}, "run_times": {"about": "Measured hours of all the calculations that this pair draws on, most of which other records share. A card is a GPU.", "programs": ["dft", "dft", "PET-MAD-S 1.6.0", "simple-dftd3 1.7"], "r²SCAN+rVV10": {"core_hours": 1625.13}, "rev-vdW-DF2": {"core_hours": 144.05}, "optB88-vdW": {"core_hours": 110.04}, "HSE06-D3(BJ)": {"core_hours": 21.42, "card_hours": 0.03}, "ωB97M-V": {"core_hours": 19.6, "card_hours": 0.06}, "searches, and other runs": {"core_hours": 341.54, "card_hours": 0.17}}}